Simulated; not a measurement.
{"molecule": "Ru(C2H4)(CO)3", "what": "How tricarbonyl(ethylene)ruthenium ionises, takes up an electron and breaks into ions, in the gas", "formula": "C5H4O3Ru", "ligands": {"C2H4": "ethylene", "CO": "carbonyl"}, "about": "Each species is calculated as one molecule in vacuum, in its lowest form found. Molecules are chosen to fill series, and some have never been made.", "series": ["The ions of M(C2H4)(CO)3, in the gas", "The ions of Ru(CO)3L (L neutral), in the gas", "The ions of Ru(C2H4)(CO)ₙ, in the gas", "Ions by the loss of C2H4 from M(C2H4)(CO)3, in the gas", "Ions by the loss of L from Ru(CO)3L (L neutral), in the gas", "Ions by the loss of C2H4 from Ru(C2H4)(CO)ₙ, in the gas", "Ions by the loss of CO from M(C2H4)(CO)3, in the gas", "Ions by the loss of CO from Ru(CO)3L (L neutral), in the gas", "Ions by the loss of CO from Ru(C2H4)(CO)ₙ, in the gas"], "method": {"program": "PySCF 2.15.1, with density fitting. Our own code converges most of its orbitals, by direct minimisation, moves the atoms, and does some of its sums in a faster order.", "structures": "Relaxed in ωB97X-D3(BJ) and def2-TZVP (def2-SVP on C and H past 12 atoms), with core potentials beyond Kr, and with diffuse s and p functions for an anion. Differences of its forces gave the harmonic vibrations. Hirshfeld's charges and spins rest on spherical, spin-restricted Hartree–Fock atoms in their ground configurations, with fractional fillings.", "search": "A neutral's shapes, conformers and spins were searched with the learned potential OrbMol-v2, and then with DFT. Each ion was relaxed in its likely spins, first in def2-SVP, from the neutral's structure, from forms that the potential proposed and, with up to 8 atoms, from stretched and bent ones. It's the lowest form that any start reached, even if its bonds changed. Other isomers weren't searched for, and may lie lower.", "energies": "Differences of single points on those structures, with all electrons and scalar relativity (X2C), in x2c-TZVPPall with diffuse s, p and d functions (on H, x2c-TZVPall with a diffuse s). Each electronic state is the lowest found in ωB97X-D3(BJ), and the other methods start from it. Open shells are unrestricted, and so is a singlet where that was found to lower it. The main method is ωB97M-V, whose VV10 term is added after convergence, and B2GP-PLYP is a double hybrid. Each species has the spin that is lowest in ωB97M-V, unless all three other functionals put another lower. PBE0, and r²SCAN more so, tend to spread a hole or an extra electron too widely, which makes such ions too stable. An anion counts only if it holds its electron, in ωB97M-V and at its own structure, since the energy of one that doesn't depends on the basis.", "shared_terms": "Every method's value includes the same spin–orbit shift, from two-component X2C with Boettger's screening, in a split-valence basis, with 30% exact and 70% non-collinear Slater exchange, whose spin part is scaled where a transition metal's spin would otherwise change. In tests that scaling itself lowered a state by up to 0.14 eV (2% of an ionisation energy), and which states had it isn't recorded. The shift can also miss much of a degenerate level's lowering, which matters most in small radicals of heavy metals. Adiabatic values and thresholds are for 0 K, with the same unscaled zero-point energies. Vertical ones have none. An affinity is positive where the anion lies below the neutral.", "neutrals_whose_search_was_refined_in_PBE0-D3(BJ)_in_dft": ["Ru(C2H4)(CO)3", "Ru(CO)3", "C2H4", "CO"]}, "checks_against_measurements": ["On 24 measured vertical ionisation energies of transition metals' compounds (d⁰ and d¹⁰ halides and oxides, metallocenes and two carbonyls), ωB97M-V is off by a mean of 0.22 eV (2.3%), which passes the limit of 5% that was set beforehand, as do its trends. It had no case like this one, so this counts as unchecked.", "On 23 measured adiabatic ionisation energies of transition metals' compounds (small oxides, carbonyls, Cp compounds and three monofluorides), ωB97M-V is off by a mean of 0.22 eV (2.9%), which passes the limit of 5% that was set beforehand, as do its trends. It had no case like this one, so this counts as unchecked.", "On 36 measured adiabatic electron affinities of transition metals' compounds (mostly oxides and carbonyls, with only two halides), ωB97M-V is off by a mean of 0.20 eV (9.8%), which passes the limit of 12% that was set beforehand, as do its trends. It had no case like this one, so this counts as unchecked.", "On 14 measured vertical detachment energies (two thirds of them of metal halides' closed-shell anions), ωB97M-V is off by a mean of 0.13 eV (2.7%), but that is too few to judge. It gave no value for 1 more. Its mean signed error is -2.0%, and its largest is 0.22 eV. Its differences between related molecules are 17% off, and 5 of the 5 that are clearly not zero have the right sign. The other methods' mean errors are PBE0-D3(BJ) 11.1% on 14, r²SCAN-D4 15.0% on 14, B2GP-PLYP-D3(BJ) 5.4% on 14, CCSD(T) 1.2% on 14.", "On 16 measured thresholds of dissociative ionisation (of halomethanes, three hydrides and three carbonyls), ωB97M-V is off by a mean of 0.25 eV (2.1%), which passes the limit of 3% that was set beforehand, as do its trends. It had no case like this one, so this counts as unchecked.", "Vertical affinities and the other thresholds have no check of their own."], "check_of_the_search": "120 of these molecules, of up to 25 atoms, were drawn at random and calculated again from other starts, with twice the search. Of 63 main-group ones, 59 kept their ionisation energies and adiabatic affinity within 0.05 eV (about 0.5% of an ionisation energy), and in 1 a value changed by over 0.2 eV or only one search found the ion. Of 57 with a transition metal, 54 kept their ionisation energies and adiabatic affinity within 0.05 eV (about 0.5% of an ionisation energy), and in none a value changed by over 0.2 eV or only one search found the ion.", "check_in_a_second_code": "Psi4 1.11 repeated ωB97M-V's single points for 56 small molecules drawn at random, from its own first guess and with no search for the electronic state. Of 99 adiabatic ionisation energies and affinities, 88 agree within 0.02 eV (about 0.2% of an ionisation energy, or 1% of an affinity), and 9 differ by over 0.1 eV. In 8 of those Psi4's total energies are the higher, as they would be if it stopped in a higher state. The median difference is 0.3 meV. ", "doubts": ["Some of these results are doubtful; see the notes after them."], "ionisation": {"vertical_ionisation_energy": {"eV": {"ωB97M-V": 7.98, "PBE0-D3(BJ)": 8.11, "r²SCAN-D4": 8.18, "B2GP-PLYP-D3(BJ)": 8.39}, "agreement": "They agree on its sign, and span 0.41 eV (5% of ωB97M-V's).", "of_which_eV": {"spin–orbit": -0.01}}, "adiabatic_ionisation_energy": {"eV": {"ωB97M-V": 6.96, "PBE0-D3(BJ)": 7.28, "r²SCAN-D4": 7.49, "B2GP-PLYP-D3(BJ)": 7.6}, "agreement": "They agree on its sign, and span 0.64 eV (9% of ωB97M-V's).", "of_which_eV": {"zero-point": 0.0, "spin–orbit": -0.01}}, "the_ion's_relaxation_from_the_neutral's_structure_in_ωB97M-V_eV": -1.02, "the_orbital_that_is_emptied_in_ωB97M-V": {"percent_on": {"Ru 4d": 52, "C 2p": 26, "O 2p": 11, "C 2s": 7}, "rms_radius_Å": 1.8, "without_that_electron_it_is_a": "doublet"}}, "attachment": {"vertical_electron_affinity": {"eV": {"ωB97M-V": 0.77, "PBE0-D3(BJ)": 0.87, "r²SCAN-D4": 0.94, "B2GP-PLYP-D3(BJ)": 0.92}, "agreement": "They agree on its sign, and span 0.17 eV (22% of ωB97M-V's).", "of_which_eV": {"spin–orbit": 0.0}}, "adiabatic_electron_affinity": {"eV": {"ωB97M-V": 1.54, "PBE0-D3(BJ)": 1.66, "r²SCAN-D4": 1.79, "B2GP-PLYP-D3(BJ)": 1.72}, "agreement": "They agree on its sign, and span 0.25 eV (16% of ωB97M-V's).", "of_which_eV": {"zero-point": 0.07, "spin–orbit": 0.0}}, "anion's_vertical_detachment_energy": {"eV": {"ωB97M-V": 2.12, "PBE0-D3(BJ)": 2.25, "r²SCAN-D4": 2.32, "B2GP-PLYP-D3(BJ)": 2.4}, "agreement": "They agree on its sign, and span 0.28 eV (13% of ωB97M-V's).", "of_which_eV": {"spin–orbit": 0.0}}, "the_ion's_relaxation_from_the_neutral's_structure_in_ωB97M-V_eV": -0.71, "the_extra_electron's_orbital_in_the_relaxed_anion_in_ωB97M-V": {"percent_on": {"Ru 4d": 42, "C 2p": 24, "C 2s": 13, "O 2p": 9, "beyond the free atoms' filled and partly filled shells": 9}, "rms_radius_Å": 1.8, "without_that_electron_it_is_a": "singlet"}}, "breaking": {"a_threshold_is": "The least energy that an electron has to bring, for two parts at rest in their lowest forms. An ion can appear later than that, since no barrier or rate of breaking is calculated, and attachment happens only at the molecule's resonances, which aren't calculated either. A negative threshold means that the step gives out energy. To break a bond into neutrals or an ion pair, an electron usually has to excite the molecule first, which can take several eV more than the energy given. Only the breaks that are listed were calculated, and another, such as one within a ligand or the loss of H2 or HX, may need less.", "breaks": [{"parts": [{"species": "Ru(CO)3", "name": "tricarbonylruthenium", "spins": {"Ru(CO)3": "singlet", "Ru(CO)3⁺": "doublet", "Ru(CO)3⁻": "doublet"}, "in_ωB97M-V_eV": {"adiabatic ionisation energy": 7.16, "adiabatic electron affinity": 1.58}}, {"species": "C2H4", "name": "ethylene", "spins": {"C2H4": "singlet", "C2H4⁺": "doublet"}, "in_ωB97M-V_eV": {"adiabatic ionisation energy": 10.23}, "notes": ["No form of C2H4⁻ was found that holds its electron and lies less than 1 eV above C2H4, in ωB97X-D3(BJ) and without zero-point energy."]}], "thresholds": [{"bond dissociation energy at 0 K": "Ru(C2H4)(CO)3 → Ru(CO)3 + C2H4", "eV": {"ωB97M-V": 1.44, "PBE0-D3(BJ)": 1.57, "r²SCAN-D4": 1.6, "B2GP-PLYP-D3(BJ)": 1.6}, "agreement": "They agree on its sign, and span 0.16 eV (11% of ωB97M-V's).", "of_which_eV": {"zero-point": -0.09, "spin–orbit": 0.0}}, {"dissociative ionisation": "e⁻ + Ru(C2H4)(CO)3 → Ru(CO)3⁺ + C2H4 + 2 e⁻", "eV": {"ωB97M-V": 8.59, "PBE0-D3(BJ)": 9.04, "r²SCAN-D4": 9.3, "B2GP-PLYP-D3(BJ)": 9.4}, "agreement": "They agree on its sign, and span 0.81 eV (9% of ωB97M-V's).", "of_which_eV": {"zero-point": -0.09, "spin–orbit": -0.01}, "dissociation_energy_of_Ru(C2H4)(CO)3⁺_into_these_in_ωB97M-V_eV": 1.64}, {"dissociative ionisation": "e⁻ + Ru(C2H4)(CO)3 → Ru(CO)3 + C2H4⁺ + 2 e⁻", "eV": {"ωB97M-V": 11.67, "PBE0-D3(BJ)": 11.78, "r²SCAN-D4": 11.77, "B2GP-PLYP-D3(BJ)": 11.88}, "agreement": "They agree on its sign, and span 0.21 eV (2% of ωB97M-V's).", "of_which_eV": {"zero-point": -0.16, "spin–orbit": 0.0}, "dissociation_energy_of_Ru(C2H4)(CO)3⁺_into_these_in_ωB97M-V_eV": 4.71}, {"dissociative attachment": "e⁻ + Ru(C2H4)(CO)3 → Ru(CO)3⁻ + C2H4", "eV": {"ωB97M-V": -0.15, "PBE0-D3(BJ)": -0.25, "r²SCAN-D4": -0.39, "B2GP-PLYP-D3(BJ)": -0.39}, "agreement": "They agree on its sign, and span 0.24 eV (160% of ωB97M-V's).", "of_which_eV": {"zero-point": -0.13, "spin–orbit": 0.0}, "dissociation_energy_of_Ru(C2H4)(CO)3⁻_into_these_in_ωB97M-V_eV": 1.4}, {"ion pair": "e⁻ + Ru(C2H4)(CO)3 → Ru(CO)3⁻ + C2H4⁺ + e⁻", "eV": {"ωB97M-V": 10.09, "PBE0-D3(BJ)": 9.96, "r²SCAN-D4": 9.77, "B2GP-PLYP-D3(BJ)": 9.89}, "agreement": "They agree on its sign, and span 0.32 eV (3% of ωB97M-V's).", "of_which_eV": {"zero-point": -0.19, "spin–orbit": 0.0}}]}, {"parts": [{"species": "Ru(C2H4)(CO)2", "name": "dicarbonyl(ethylene)ruthenium", "spins": {"Ru(C2H4)(CO)2": "singlet", "Ru(C2H4)(CO)2⁺": "doublet", "Ru(C2H4)(CO)2⁻": "doublet"}, "in_ωB97M-V_eV": {"adiabatic ionisation energy": 6.95, "adiabatic electron affinity": 1.52}}, {"species": "CO", "name": "carbon monoxide", "spins": {"CO": "singlet", "CO⁺": "doublet"}, "in_ωB97M-V_eV": {"adiabatic ionisation energy": 14.21}, "notes": ["No form of CO⁻ was found that holds its electron and lies less than 1 eV above CO, in ωB97X-D3(BJ) and without zero-point energy."]}], "thresholds": [{"bond dissociation energy at 0 K": "Ru(C2H4)(CO)3 → Ru(C2H4)(CO)2 + CO", "eV": {"ωB97M-V": 1.47, "PBE0-D3(BJ)": 1.69, "r²SCAN-D4": 1.78, "B2GP-PLYP-D3(BJ)": 1.69}, "agreement": "They agree on its sign, and span 0.31 eV (21% of ωB97M-V's).", "of_which_eV": {"zero-point": -0.1, "spin–orbit": 0.0}}, {"dissociative ionisation": "e⁻ + Ru(C2H4)(CO)3 → Ru(C2H4)(CO)2⁺ + CO + 2 e⁻", "eV": {"ωB97M-V": 8.42, "PBE0-D3(BJ)": 8.9, "r²SCAN-D4": 9.16, "B2GP-PLYP-D3(BJ)": 9.23}, "agreement": "They agree on its sign, and span 0.81 eV (10% of ωB97M-V's).", "of_which_eV": {"zero-point": -0.09, "spin–orbit": -0.01}, "dissociation_energy_of_Ru(C2H4)(CO)3⁺_into_these_in_ωB97M-V_eV": 1.46}, {"dissociative ionisation": "e⁻ + Ru(C2H4)(CO)3 → Ru(C2H4)(CO)2 + CO⁺ + 2 e⁻", "eV": {"ωB97M-V": 15.68, "PBE0-D3(BJ)": 15.67, "r²SCAN-D4": 15.61, "B2GP-PLYP-D3(BJ)": 15.71}, "agreement": "They agree on its sign, and span 0.10 eV (1% of ωB97M-V's).", "of_which_eV": {"zero-point": -0.1, "spin–orbit": 0.0}, "dissociation_energy_of_Ru(C2H4)(CO)3⁺_into_these_in_ωB97M-V_eV": 8.73}, {"dissociative attachment": "e⁻ + Ru(C2H4)(CO)3 → Ru(C2H4)(CO)2⁻ + CO", "eV": {"ωB97M-V": -0.05, "PBE0-D3(BJ)": 0.14, "r²SCAN-D4": 0.19, "B2GP-PLYP-D3(BJ)": 0.18}, "agreement": "They leave its sign open, as one is within 0.05 eV of zero, and span 0.24 eV.", "of_which_eV": {"zero-point": -0.17, "spin–orbit": -0.01}, "dissociation_energy_of_Ru(C2H4)(CO)3⁻_into_these_in_ωB97M-V_eV": 1.49}, {"ion pair": "e⁻ + Ru(C2H4)(CO)3 → Ru(C2H4)(CO)2⁻ + CO⁺ + e⁻", "eV": {"ωB97M-V": 14.16, "PBE0-D3(BJ)": 14.11, "r²SCAN-D4": 14.02, "B2GP-PLYP-D3(BJ)": 14.2}, "agreement": "They agree on its sign, and span 0.18 eV (1% of ωB97M-V's).", "of_which_eV": {"zero-point": -0.16, "spin–orbit": -0.01}}]}], "notes": ["In ωB97M-V the lowest dissociative ionisation here is e⁻ + Ru(C2H4)(CO)3 → Ru(C2H4)(CO)2⁺ + CO + 2 e⁻, at 8.42 eV. It's the lowest in the other methods too.", "In ωB97M-V the lowest dissociative attachment here is e⁻ + Ru(C2H4)(CO)3 → Ru(CO)3⁻ + C2H4, at -0.15 eV. It's the lowest in the other methods too."]}, "structures": [{"species": "Ru(C2H4)(CO)3", "spin": "singlet", "in_ωB97X-D3(BJ)": {"parts": [{"part": "Ru", "count": 1, "Hirshfeld_charge_e": 0.23}, {"part": "C2H4", "count": 1, "distances_Å": {"Ru–C": [2.214, 2.215]}, "Hirshfeld_charge_e": -0.02}, {"part": "CO", "count": 1, "distances_Å": {"Ru–C": 1.883}, "Hirshfeld_charge_e": -0.05}, {"part": "CO", "count": 2, "distances_Å": {"Ru–C": 1.893}, "Hirshfeld_charge_e": -0.08}], "angles_degrees": {"C–Ru–C": [89, 90, 124], "C–Ru–C2H4": [101, 158]}, "zero_point_energy_eV": 2.164, "atoms_Å": "Ru 0.000 0.000 0.000; C -1.528 0.304 -1.574; C -0.444 -0.379 -2.136; H -2.460 -0.221 -1.346; H -1.616 1.388 -1.698; H 0.317 0.172 -2.700; H -0.511 -1.448 -2.357; C 1.123 0.647 1.366; O 1.826 1.119 2.137; C 1.112 -1.524 -0.166; O 1.640 -2.541 -0.161; C -1.477 0.117 1.180; O -2.349 -0.014 1.913"}}, {"species": "Ru(C2H4)(CO)3⁺", "spin": "doublet", "⟨S²⟩_in_ωB97M-V": 0.75, "spins_relaxed": ["doublet", "quartet"], "starts_relaxed": {"by the learned potential": 28, "by DFT": 4}, "in_ωB97X-D3(BJ)": {"parts": [{"part": "Ru", "count": 1, "Hirshfeld_charge_e": 0.38, "Hirshfeld_spin": 0.97}, {"part": "C2H4", "count": 1, "distances_Å": {"Ru–C": [2.33, 2.33]}, "Hirshfeld_charge_e": 0.22, "Hirshfeld_spin": 0.01}, {"part": "CO", "count": 1, "distances_Å": {"Ru–C": 1.962}, "Hirshfeld_charge_e": 0.12, "Hirshfeld_spin": 0.01}, {"part": "CO", "count": 2, "distances_Å": {"Ru–C": 1.993}, "Hirshfeld_charge_e": 0.14, "Hirshfeld_spin": 0.0}], "angles_degrees": {"C–Ru–C": [91, 179], "C–Ru–C2H4": [89, 180]}, "zero_point_energy_eV": 2.163, "atoms_Å": "Ru 0.000 0.000 0.000; C 1.888 1.077 -0.838; C 1.050 2.049 -0.357; H 2.722 0.699 -0.237; H 1.910 0.825 -1.904; H 0.380 2.600 -1.025; H 1.192 2.474 0.643; C -1.294 -1.377 0.527; O -2.038 -2.169 0.830; C 0.893 -0.131 1.777; O 1.406 -0.197 2.778; C -0.864 0.162 -1.789; O -1.343 0.264 -2.803"}}, {"species": "Ru(C2H4)(CO)3⁻", "spin": "doublet", "⟨S²⟩_in_ωB97M-V": 0.76, "starts_relaxed": {"by the learned potential": 24, "by DFT": 2}, "in_ωB97X-D3(BJ)": {"parts": [{"part": "Ru", "count": 1, "Hirshfeld_charge_e": 0.18, "Hirshfeld_spin": 0.59}, {"part": "C2H4", "count": 1, "distances_Å": {"Ru–C": [2.16, 2.16]}, "Hirshfeld_charge_e": -0.41, "Hirshfeld_spin": 0.06}, {"part": "CO", "count": 1, "distances_Å": {"Ru–C": 1.863}, "Hirshfeld_charge_e": -0.24, "Hirshfeld_spin": 0.09}, {"part": "CO", "count": 2, "distances_Å": {"Ru–C": 1.908}, "Hirshfeld_charge_e": -0.27, "Hirshfeld_spin": 0.13}], "angles_degrees": {"C–Ru–C": [98, 107], "C–Ru–C2H4": [101, 122, 123]}, "zero_point_energy_eV": 2.099, "atoms_Å": "Ru 0.000 0.000 0.000; C -1.075 1.035 -1.561; C 0.047 0.334 -2.133; H -2.087 0.639 -1.723; H -1.047 2.129 -1.493; H 0.911 0.906 -2.491; H -0.138 -0.578 -2.716; C 1.141 1.351 0.585; O 1.861 2.168 0.996; C 1.189 -1.470 0.253; O 1.947 -2.335 0.418; C -1.208 0.016 1.477; O -1.920 0.063 2.394"}}], "notes_on_the_results": {"doubts": ["ωB97M-V lies 0.48 eV outside the other functionals' range for e⁻ + Ru(C2H4)(CO)3 → Ru(C2H4)(CO)2⁺ + CO + 2 e⁻ (and over 0.3 eV for the adiabatic ionisation energy and 1 more threshold), so the main value is unsure. In smaller compounds of transition metals where it did so, CCSD(T) usually lay towards the others."]}, "run_times": ["ωB97X-D3(BJ) relaxations of a neutral species, with its vibrations, and its single points in four functionals and with spin–orbit coupling, and its ions at that structure, its Hartree–Fock orbitals and its dipole in small fields, in PySCF, 3 runs (7 to 13 atoms): 839 to 1,901 s each on 8 vCPUs (AMD EPYC).", "search over the ions' shapes, conformers and spins, with the learned potential OrbMol-v2, 4 runs (6 to 13 atoms): 23 to 78 s each on 4 vCPUs (AMD EPYC).", "ωB97X-D3(BJ) relaxations of a cation, with its vibrations, and its single points in four functionals and with spin–orbit coupling, in PySCF, 3 runs (7 to 13 atoms): 746 to 1,658 s each on 8 vCPUs (AMD EPYC, Intel Xeon).", "ωB97X-D3(BJ) relaxations of an anion, with its vibrations, and its single points in four functionals and with spin–orbit coupling, in PySCF, 3 runs (7 to 13 atoms): 928 to 2,027 s each on 8 vCPUs (AMD EPYC, Intel Xeon).", "ωB97X-D3(BJ) relaxations of a neutral species, with its vibrations, and its single points in four functionals and with spin–orbit coupling, and its ions at that structure, its Hartree–Fock orbitals and its dipole in small fields, in PySCF, 2 runs (2 to 6 atoms): 21 to 58 s each on 4 vCPUs (AMD EPYC).", "ωB97X-D3(BJ) relaxations of a cation, with its vibrations, and its single points in four functionals and with spin–orbit coupling, in PySCF, 2 runs (2 to 6 atoms): 26 to 63 s each on 4 vCPUs (AMD EPYC).", "ωB97X-D3(BJ) relaxations of an anion, in PySCF, 2 runs (2 to 6 atoms): 14 to 246 s each on 4 vCPUs (AMD EPYC, Intel Xeon).", "search over shapes, conformers and spins, with the learned potential OrbMol-v2 (11 atoms): 38 s on 4 vCPUs (Intel Xeon)."]}